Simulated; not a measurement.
{"formula": "LaPtZn", "space_group": "Pnma", "property": "relaxed structure and formation energy", "method": {"name": "r²SCAN", "program": "our DFT code", "known_error": "On alloys and other crystals with few anions or none in our tests, it missed measured formation enthalpies by 0.05 eV per atom and volumes by 1.5% on average. Its competing phases and elements may have used any of our builds. Put on one zero, their energies agreed within 0.13 meV per atom in nine of ten, but about one magnetic run in fifty ended in another state."}, "notes": ["A learned potential took the relaxation's first steps, and DFT finished it. No distortion of lower symmetry was looked for, except any that an order of spins or orbitals brings, so the crystal may be unstable against one.", "The values with spin–orbit coupling rest on a further run, with no atom moved. All the others leave it out. In our tests on six compounds, our DFT code and VASP differed by 0.01 eV per atom on average in the coupling's effect on the formation energy.", "The hull is built from a list of measured and predicted phases of these elements, in the same method. Most of those were relaxed by a learned potential and then loosely by DFT, which in a few left the potential's cell as it was.", "In our tests the cohesive energies of 22 transition metals missed by 0.4 eV per atom on average, and a compound carries its elements' errors in proportion.", "The states at the Fermi level are averaged over about 0.1 eV.", "The formation energy is relative to double hcp La, fcc Pt and hcp Zn."], "structure": {"cell": {"a": 7.199, "b": 4.356, "c": 8.205}, "sites": [["La", "4c", 0.0357, 0.25, 0.1924], ["Pt", "4c", 0.2665, 0.25, 0.8891], ["Zn", "4c", 0.1446, 0.25, 0.5669]], "relaxed_in": "r²SCAN", "before_relaxation": {"source": "a calculated one from the Alexandria database", "space_group": "Pnma", "cell": {"a": 7.276, "b": 4.3, "c": 8.369}, "sites": [["La", "4c", 0.0398, 0.25, 0.1913], ["Pt", "4c", 0.2605, 0.25, 0.8835], ["Zn", "4c", 0.1407, 0.25, 0.5653]]}}, "values": {"formation_energy_eV_per_atom": -0.972, "energy_above_hull_meV_per_atom": 0, "cohesive_energy_eV_per_atom": 4.67, "band_gap_eV": 0.0, "states_at_fermi_level_per_eV_per_atom": 0.67, "unenhanced_sommerfeld_coefficient_mJ_per_K2_per_mol_of_atoms": 1.57, "density_g_per_cm3": 10.31, "volume_Å3_per_atom": 21.44, "magnetic_order": "none", "formation_energy_with_spin_orbit_eV_per_atom": -0.956, "band_gap_with_spin_orbit_eV": 0.0, "states_at_fermi_level_with_spin_orbit_per_eV_per_atom": 0.68, "dimensions_of_bonding": 3, "is_polar": false, "nearest_neighbours_Å": {"Pt–Zn": 2.7, "La–Pt": 2.99}, "neighbours": {"La": "5 Pt (1 at 2.99, 2 at 3.06 and 2 at 3.15 Å), 6 Zn at 3.17 to 3.53 Å and 4 La (2 at 3.72 and 2 at 3.87 Å)", "Pt": "4 Zn (2 at 2.70, 1 at 2.75 and 1 at 2.79 Å) and 5 La (1 at 2.99, 2 at 3.06 and 2 at 3.15 Å)", "Zn": "4 Pt (2 at 2.70, 1 at 2.75 and 1 at 2.79 Å), 6 La at 3.17 to 3.53 Å and 2 Zn at 3.21 Å"}, "lowest_mixture_of_other_formulas": [{"formula": "La3Pt4Zn4", "space_group": "Immm", "share_of_atoms": 0.458, "formation_energy_eV_per_atom": -0.963, "structure_is_from": "the Materials Project"}, {"formula": "LaPt", "space_group": "Cmcm", "share_of_atoms": 0.333, "formation_energy_eV_per_atom": -1.273, "structure_is_from": "the Materials Project"}, {"formula": "LaZn4", "space_group": "Cmcm", "share_of_atoms": 0.208, "formation_energy_eV_per_atom": -0.372, "structure_is_from": "the Materials Project"}], "energy_above_that_mixture_meV_per_atom": -29}, "notes_on_the_results": {"notes": ["Another structure of this formula, one built by analogy with a form of LaNiZn, in space group P-62m, lies 9 meV per atom above the crystal.", "The relaxed crystal is itself among the listed phases, one built by analogy with a form of CePtZn.", "No lower state came from starting with parallel or opposed spins."]}, "run_times": {"relaxation_and_ground_state": ["The learned potential PET-MAD, first guess at the structure, which DFT may not use (12 atoms): 9 s on 4 vCPUs (AMD EPYC).", "Our DFT code, r²SCAN single point, 7 runs (12 atoms): from 18 s (54 k-points, spin-polarised) to 50 s (144 k-points, spin-polarised, light settings) on 4 vCPUs, summing to 4.1 min.", "Our DFT code, r²SCAN single point, 4 runs: from 11 s (12 atoms, 360 k-points) to 25 s (24 atoms, 72 k-points, spin-polarised, light settings) on 16 vCPUs (AMD EPYC), summing to 69 s.", "Our DFT code, r²SCAN relaxation (12 atoms, 160 k-points, 5 steps): 18 s on 16 vCPUs (AMD EPYC).", "Our DFT code, r²SCAN single point with band energies (12 atoms, 200 k-points, bands at 170 k-points): 10 s on 16 vCPUs (AMD EPYC).", "Our DFT code, r²SCAN single point with density of states (12 atoms, 72 k-points, 576-point k-mesh for the density of states): 10 s on 16 vCPUs (AMD EPYC).", "Our DFT code, r²SCAN+SOC single point with density of states (12 atoms, 72 k-points, 576-point k-mesh for the density of states): 30 s on 16 vCPUs (AMD EPYC).", "Together these used 54 vCPU-minutes."]}}